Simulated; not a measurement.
{"formula": "GaAl7N8", "space_group": "Cm", "property": "Seebeck coefficient against doping and temperature", "of": {"carriers": "holes"}, "method": {"name": "Boltzmann equation at a constant relaxation time, on r²SCAN's bands with spin–orbit coupling", "program": "The DFT code and BoltzTraP2 26.3.1"}, "notes": ["BoltzTraP2 interpolated the bands from 215 k-points that symmetry leaves distinct, and misses further points near the edges by about 2 meV.", "Each mass is that of one parabolic band with as many holes and the same conductivity or Seebeck coefficient.", "The values without an axis are for grains of all orientations side by side. In so low a symmetry the axes are the conductivity's principal ones, which are found anew at each doping and temperature.", "While one sign of carrier conducts, the coefficient depends on how the relaxation time changes with energy, and not on its length. The second set of values has scattering in proportion to the density of states, which in doped crystals missed measurements by more, nearly always falling short, and sometimes had the wrong sign.", "Doping only moves the Fermi level in the static crystal's bands, which is crude at 10²¹ per cm³. Phonon drag and polarons are left out, and whether the crystal can be so doped or so heated isn't calculated.", "The remaining notes are on the crystal's structure and ground state.", "The gap in r²SCAN is typically 20 to 30% too narrow, by our tests."], "caution": "Some of these results are doubtful; see the notes after them.", "structure": {"cell": {"a": 10.018, "b": 6.231, "c": 7.364, "beta": 132.88}, "sites": [["Ga", "2a", 0, 0, 0], ["Al", "2a", 0.0854, 0, 0.6667], ["Al", "2a", 0.5012, 0, 0.0005], ["Al", "2a", 0.5827, 0, 0.666], ["Al", "4b", 0.2511, 0.2502, 0.5007], ["Al", "4b", 0.3348, 0.2494, 0.1681], ["N", "2a", 0.3109, 0, 0.0007], ["N", "2a", 0.3929, 0, 0.6667], ["N", "2a", 0.8053, 0, 1], ["N", "2a", 0.8928, 0, 0.6602], ["N", "4b", 0.0613, 0.2506, 0.5007], ["N", "4b", 0.1471, 0.2547, 0.1709]], "relaxed_in": "r²SCAN", "starting_structure": "an ordered model of a disordered alloy, made by putting other elements into a structure from the Materials Project or the Crystallography Open Database and relaxing it with the learned potential PET-OMat"}, "values": {"net_doping_per_cm3": [1e+18, 1e+19, 1e+20, 1e+21], "seebeck_coefficient_microvolt_per_K": {"300 K": [551, 354, 170, 77], "600 K": [675, 478, 288, 148], "900 K": [762, 564, 369, 200]}, "seebeck_coefficient_with_scattering_by_density_of_states_microvolt_per_K": {"300 K": [492, 296, 116, -6], "600 K": [587, 389, 196, 46], "900 K": [656, 458, 263, 97]}, "seebeck_coefficient_by_axis_microvolt_per_K": {"best conducting": {"300 K": [541, 344, 159, 52], "600 K": [647, 449, 258, 116], "900 K": [726, 528, 334, 168]}, "second": {"300 K": [588, 392, 208, 112], "600 K": [739, 542, 350, 192], "900 K": [818, 620, 423, 238]}, "third": {"300 K": [587, 390, 207, 113], "600 K": [734, 536, 344, 184], "900 K": [808, 610, 413, 228]}}, "conductivity_over_relaxation_time_1e18_per_ohm_m_s": {"300 K": [0.026, 0.26, 2.4, 15], "600 K": [0.019, 0.19, 1.8, 14], "900 K": [0.015, 0.15, 1.5, 13]}, "conductivity_over_relaxation_time_by_axis_1e18_per_ohm_m_s": {"best conducting": {"300 K": [0.062, 0.61, 5.4, 27], "600 K": [0.039, 0.39, 3.7, 24], "900 K": [0.027, 0.27, 2.6, 20]}, "second": {"300 K": [0.0082, 0.082, 0.84, 9.4], "600 K": [0.0091, 0.091, 0.93, 10], "900 K": [0.0098, 0.099, 0.99, 10]}, "third": {"300 K": [0.0081, 0.081, 0.82, 9.0], "600 K": [0.0088, 0.088, 0.89, 9.4], "900 K": [0.0091, 0.091, 0.91, 9.3]}}, "fermi_level_below_the_valence_band_top_eV": {"300 K": [-0.1, -0.04, 0.03, 0.16], "600 K": [-0.28, -0.16, -0.03, 0.13], "900 K": [-0.48, -0.3, -0.12, 0.09]}, "conductivity_mass_in_electron_masses": {"300 K": [1.1, 1.1, 1.2, 1.9], "600 K": [1.5, 1.5, 1.5, 2.0], "900 K": [1.8, 1.8, 1.9, 2.1]}, "seebeck_mass_in_electron_masses": {"300 K": [1.6, 1.6, 1.6, 2.7], "600 K": [2.0, 2.1, 2.1, 3.0], "900 K": [2.7, 2.7, 2.7, 3.2]}, "highest_power_factor_over_relaxation_time_1e10_W_per_m_K2_s": {"300 K": 8.9, "600 K": 32, "900 K": 53}, "doping_at_that_power_factor_per_cm3": {"300 K": 1e+21, "600 K": 1e+21, "900 K": 1e+21}, "seebeck_coefficient_at_that_power_factor_microvolt_per_K": {"300 K": 77, "600 K": 148, "900 K": 200}, "with_a_coefficient_of_at_least_100_microvolt_per_K": {"highest_power_factor_over_relaxation_time_1e10_W_per_m_K2_s": {"300 K": 7.0}, "doping_at_that_power_factor_per_cm3": {"300 K": 1e+20}, "seebeck_coefficient_at_that_power_factor_microvolt_per_K": {"300 K": 147}}, "gap_of_these_bands_eV": 4.47}, "ground_state": {"method": "r²SCAN", "program": "dft", "energy_above_hull_meV_per_atom": 3, "magnetic_order": "none"}, "notes_on_the_results": {"notes": ["The bands have a gap of 4.47 eV, against a gap of 4.47 eV without spin–orbit coupling.", "Within 0.3 eV of their top, the valence bands have maxima at Γ (one valley), at Γ (one valley, 0.15 eV lower) and at Γ (one valley, 0.17 eV lower).", "The highest power factor is sought among the dopings of 10¹⁷ to 10²¹ per cm³ that give the coefficient the carriers' own sign, and leave the Fermi level within 0.5 eV of the gap. At 300, 600 and 900 K it is still rising at one of those limits. At 300 K its coefficient is under 100 μV/K in size, so the carriers' own conduction of heat would leave a poor thermoelectric."], "on_the_method": {"known_error": "In our only tests with gaps over 1 eV in r²SCAN, on three oxides and TiCoSb, whose gaps reach 2.2 eV, it fell short of all 14 measured coefficients, typically by a third."}}, "run_times": {"this_property": ["r²SCAN+SOC single point with band energies, 3 runs (16 atoms, 63 k-points): from 12 s (bands at 58 k-points) to 21 s (bands at 72 k-points) on 16 vCPUs (AMD EPYC), summing to 52 s.", "BoltzTraP2, band interpolation and Boltzmann transport (16 atoms, 24 bands, 215 irreducible k-points): 14 s on 4 vCPUs (AMD EPYC).", "BoltzTraP2, band interpolation and search for valleys (16 atoms, 24 bands, 215 irreducible k-points): 6 s on 4 vCPUs (AMD EPYC).", "Together these used 15 vCPU-minutes."]}}